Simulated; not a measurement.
{"formula": "GdNi", "space_group": "Cmcm", "property": "relaxed structure and ground state", "method": {"name": "BLYP", "program": "dft", "in_general": "The crystal is relaxed with density functional theory in a plane-wave PAW code, using BLYP, a GGA functional, with spin. DFT starts from a learned potential's guess (PET-MAD or PET-OMat) where that lies near the starting structure, and from the starting structure too where the guess goes far. A few collinear magnetic orders are tried wherever a moment survives, and the relaxation keeps the starting symmetry unless such an order lowers it. All this is at 0 K, for perfectly ordered crystals, without zero-point energy, spin–orbit coupling, a Hubbard U or long-range dispersion forces."}, "values": {"volume_Å3_per_atom": 21.57, "density_g_per_cm3": 8.31, "formation_energy_eV_per_atom": -0.533, "band_gap_eV": 0.0, "magnetic_order": "antiferromagnetic", "net_spin_moment_μB_per_formula_unit": 0.0, "largest_atomic_spin_moment_μB": 6.96}, "structure": {"cell": {"a": 3.841, "b": 10.546, "c": 4.26}, "sites": [["Gd", "4c", 0, 0.1378, 0.25], ["Ni", "4c", 0, 0.4244, 0.25]], "relaxed_in": "BLYP", "starting_structure": "a measured one from the Crystallography Open Database", "before_relaxation": {"space_group": "Cmcm", "cell": {"a": 3.778, "b": 10.365, "c": 4.221}, "sites": [["Gd", "4c", 0, 0.14, 0.25], ["Ni", "4c", 0, 0.428, 0.25]]}}, "measured": ["Measured at an unlisted temperature: a = 3.778 Å, b = 10.365 Å and c = 4.221 Å (Blanco et al., Journal of Physics: Condensed Matter 4, 8233, 1992; COD 1539780). The relaxed volume is 4.4% larger. In the measured cell, the relaxed fractional coordinates put every atom within 0.04 Å of its measured place."], "notes_on_the_results": {"notes": ["Relaxed GdNi: space group Cmcm, 4 atoms in the primitive cell, 21.57 Å³ per atom, 8.31 g/cm³", "Neighbours: Gd has 7 Ni (4 at 2.94, 2 at 2.96 and 1 at 3.02 Å) and 6 Gd (2 at 3.60 and 4 at 3.72 Å). Ni has 2 Ni at 2.66 Å (106° apart) and 7 Gd (4 at 2.94, 2 at 2.96 and 1 at 3.02 Å).", "Formation energy: −0.533 eV per atom, from hcp Gd (space group P6_3/mmc, antiferromagnetic in BLYP, unlike the real metal) and ferromagnetic fcc Ni (space group Fm-3m).", "Magnetism: antiferromagnetic, with no net moment. Spins are opposed in all of the Gd–Gd pairs at 3.60 Å and in half at 3.72 Å. The spins form (110) layers 1.0 to 2.6 Å apart, two up and two down. The moments within atomic spheres, whose radii are about 0.4 of each atom's shortest bond and so grow with it, are Gd ±6.96 μB.", "This is the lowest state found from nine collinear starts. On the structure relaxed from parallel spins, rougher runs with fewer k-points give the states these energies in meV per Gd, by the share of Gd–Gd pairs that are opposed: this order (all at 3.60 Å, half at 3.72 Å and all at 3.84 Å), −3.8; half at 3.60 Å, half at 3.72 Å and all at 3.84 Å, −2.7; all at 3.60 Å, all at 3.72 Å and none at 3.84 Å, −0.4; parallel, 0. With the full k-points, and relaxed only where that promised a gain, this state lies 4.4 meV per Gd below parallel spins. This order promised next to none, so its structure is the one to which the parallel start relaxed. The list leaves out further states, from +1.1 up.", "Band gap (BLYP): none, so it is a metal. The density of states at the Fermi level, averaged over about 0.1 eV, is 0.83 per eV per atom."]}, "run_times": {"this_calculation": ["BLYP single point, 11 runs (spin-polarised): from 6 s (4 atoms, 120 k-points) to 31 s (8 atoms, 192 k-points, light settings) on 4 vCPUs, summing to 2.6 min.", "BLYP single point (8 atoms, 1,280 k-points, spin-polarised): 22 s on 16 vCPUs (AMD EPYC).", "BLYP relaxation (4 atoms, 480 k-points, spin-polarised, 7 steps): 27 s on 4 vCPUs (Intel Xeon).", "BLYP relaxation, 2 runs (4 atoms, spin-polarised, 6 steps): 23 s (2,808 k-points) and 43 s (2,560 k-points) on 16 vCPUs.", "BLYP single point with band energies (8 atoms, 1,280 k-points, bands at 378 k-points, spin-polarised): 64 s on 16 vCPUs (Intel Xeon).", "Together these used 53 vCPU-minutes."]}}